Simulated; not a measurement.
{"formula": "Ca2Ni4InSb3", "space_group": "P-4m2", "property": "Bader charges", "method": {"name": "r²SCAN, with Bader's analysis of the density", "program": "our DFT code", "known_error": "In our tests on over 100 crystals, our DFT code's and VASP's mean charges of an element differed by 0.01 e in the median, and by about 0.3 e at most, in perchlorates, where our DFT code's match a calculation with all the electrons."}, "notes": ["Sites are numbered by element in the order of the structure's list, and are given only where an element's atoms differ by 0.05 e or more.", "A Bader charge is not an oxidation state: in a salt it's usually smaller, and in an alloy it also counts how the atoms share the space.", "Our own script averages the atoms' charges, and gives any maximum of the density on a bond between two like atoms of a non-metal or metalloid to those atoms.", "Electrons between the atoms, as in an electride, count as an atom's unless the density has a maximum there.", "The values leave out spin–orbit coupling."], "values": {"mean_charges_e": {"Ca": 1.41, "Ni": -0.43, "In": 0.17, "Sb": -0.42}, "charges_of_unlike_sites_e": {"Ni1": -0.29, "Ni2": -0.29, "Ni3": -0.57, "Sb1": -0.35, "Sb2": -0.46}, "mean_basin_volumes_Å3": {"Ca": 14.1, "Ni": 16.5, "In": 21.1, "Sb": 26.4}}, "structure": {"cell": {"a": 4.342, "c": 10.32}, "sites": [["Ca", "2g", 0, 0.5, 0.2388], ["Ni", "1a", 0, 0, 0], ["Ni", "1b", 0.5, 0.5, 0], ["Ni", "2g", 0, 0.5, 0.6324], ["In", "1c", 0.5, 0.5, 0.5], ["Sb", "1d", 0, 0, 0.5], ["Sb", "2g", 0, 0.5, 0.8724]], "relaxed_in": "r²SCAN", "starting_structure": "a calculated one from the Alexandria database"}, "ground_state": {"method": "r²SCAN", "program": "our DFT code", "energy_above_hull_meV_per_atom": 31, "magnetic_order": "none"}, "run_times": {"this_property": ["Our DFT code, r²SCAN single point with Bader charges (10 atoms, 432 k-points): 48 s on 4 vCPUs (AMD EPYC)."]}}